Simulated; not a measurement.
{"formula": "Ti11Co4Pt9", "space_group": "P2/m", "property": "plasma frequency and Fermi velocity", "method": {"name": "r²SCAN", "program": "The DFT code and BoltzTraP2 26.3.1", "known_error": "In our tests on 28 metals, its plasma frequencies missed the measured ones by 13% in the median and were mostly too high, most of all in the magnets Fe and FeSn, at 1.7 and 2.6 times the measured."}, "notes": ["BoltzTraP2 interpolated the bands from 3298 irreducible k-points. The sums over the Fermi surface are at 300 K, without spin–orbit coupling. The plasma frequency is Drude's, unscreened. All electrons are taken to have one mean free path λ, which isn't calculated. Correlations that make electrons heavier are left out.", "These are the figures of the magnetic order that is given, and can change much with that order.", "The remaining notes are on the crystal's structure and ground state.", "r²SCAN puts the magnetic metals Cr, Fe and Co too low in energy beside many of their compounds, so one that has been made can seem unstable, most of all where that element is among its competing phases.", "r²SCAN can give a metal moments that are too large, or that the real one lacks, and can choose the wrong order."], "caution": "The crystal's structure or ground state is in some doubt; see the notes after the results.", "structure": {"cell": {"a": 11.396, "b": 2.843, "c": 11.492, "beta": 110.47}, "sites": [["Ti", "1a", 0, 0, 0], ["Ti", "2m", 0.072, 0, 0.4214], ["Ti", "2m", 0.1588, 0, 0.8538], ["Ti", "2m", 0.3072, 0, 0.3114], ["Ti", "2m", 0.3692, 0, 0.6334], ["Ti", "2m", 0.4152, 0, 0.0727], ["Co", "2n", 0.2496, 0.5, 0.4566], ["Co", "2n", 0.4531, 0.5, 0.2522], ["Pt", "1h", 0.5, 0.5, 0.5], ["Pt", "2n", 0.0661, 0.5, 0.225], ["Pt", "2n", 0.1499, 0.5, 0.6405], ["Pt", "2n", 0.2203, 0.5, 0.0814], ["Pt", "2n", 0.3669, 0.5, 0.8493]], "relaxed_in": "r²SCAN", "starting_structure": "a calculated one from the Alexandria database"}, "values": {"plasma_frequency_eV": 2.44, "rms_fermi_velocity_1e5_m_per_s": 2.34, "resistivity_times_mean_free_path_1e-16_ohm_m2": 21.6, "lowest_plasma_frequency_eV": 1.83, "highest_plasma_frequency_eV": 3.0, "resistivity_times_mean_free_path_along_best_axis_1e-16_ohm_m2": 15.2, "resistivity_times_mean_free_path_along_worst_axis_1e-16_ohm_m2": 34.3, "spin_polarisation_of_current_percent": -1}, "ground_state": {"method": "r²SCAN", "program": "dft", "energy_above_hull_meV_per_atom": 18, "magnetic_order": "ferrimagnetic", "kind_of_order_is_decided_in_this_method": false}, "notes_on_the_results": {"notes": ["The plasma frequency is 3.00 eV along b, 2.35 at 10° from [10−1] and 1.83 at 9° from [101], with a root mean square of 2.44.", "The resistivity times λ is 15.2 × 10⁻¹⁶ Ω m² along b, 22.8 at 9° from [10−1] and 34.3 at 8° from [101], with a harmonic mean of 21.6.", "The mean plasma frequency is 1.72 eV for the majority spin and 1.73 eV for the minority spin, which add in squares. In these sums the two spins have 0.33 and 0.27 states per eV and atom, with root-mean-square velocities of 2.21 and 2.48 × 10⁵ m/s. With one relaxation time, the current's spin polarisation is 1%, in favour of the minority spin.", "The remaining notes are on the crystal's structure and ground state.", "The crystal's relaxation began in space group Cmmm with 24 atoms in the primitive cell, and didn't keep that symmetry.", "The magnetic order is undecided, since the lowest states are too close to rank with confidence."]}, "run_times": {"this_property": ["r²SCAN single point with band energies, 31 runs (24 atoms, 264 k-points, spin-polarised): from 2.2 min to 9.5 min (both of those: bands at 160 k-points) on 16 vCPUs, summing to 2.3 h.", "BoltzTraP2, band interpolation and Boltzmann transport, 4 runs (24 atoms): from 5 s (38 bands, 63 irreducible k-points) to 12 s (38 bands, 1,176 irreducible k-points) on 4 vCPUs (Intel Xeon), summing to 29 s.", "BoltzTraP2, band interpolation and Boltzmann transport (24 atoms, 40 bands, 3,298 irreducible k-points): 39 s on 32 vCPUs (Intel Xeon).", "Together these used 37 vCPU-hours."]}}